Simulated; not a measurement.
{"step": "H in the S vacancy + H on a nearby anion → the vacancy + H₂, in a cell of charge +2", "site": "a vacancy of S", "place": "1.5 Å into the monolayer MoS₂ from interface 1, monolayer MoS₂ under amorphous SiO₂", "stack": "amorphous SiO₂ on monolayer MoS₂", "series": ["the reactions of one S vacancy (at S10, a vacancy of S) in a stack of amorphous SiO₂ on monolayer MoS₂, by the reagent"], "model": "The clean cell has 183 atoms and is 12.7 × 11.0 Å in the plane. It repeats 6 Å of monolayer MoS₂ and 16 Å of amorphous SiO₂, with no vacuum. The periodic stack alternates unstrained monolayer MoS₂ with amorphous SiO₂, whose outermost O atoms are 14 Å apart, across van der Waals gaps. The oxide's faces have 2.9 hydroxyl groups per nm². The oxide was melted and quenched alone, between flat walls, on the learned potential NEP89, and then annealed on the learned potential PET-MAD, while a restraint kept the film from polarising along the normal. This one was chosen from 8 that r²SCAN+rVV10 relaxed, by their energies, gaps, built-in fields and odd coordinations. r²SCAN+rVV10 aged it by keeping whichever of 84 local disturbances lowered it, and relaxed its atoms and its period. It is one model of many possible local structures.", "method": "Plane-wave PAW DFT in our DFT code, with waves that fade out about a cutoff of 510 eV and end at 561, the one k-point (¼, ¼, ¼) and 0.01 eV of Gaussian smearing. A model of springs sketched routes for this step, with its possible partners and the sides from which they meet. A learned potential followed those, and proposed 2 routes. The meta-GGA r²SCAN took a single point at each one's top, and relaxed the ends of each, with all atoms free in a fixed lattice. It ran a climbing-image nudged elastic band of five inner images on 1 of them. The screened hybrid HSE06 then relaxed that route's ends and band again. The values in the double range-separated hybrid HISS are single points on HSE06's structures. In this stack r²SCAN has rVV10 and HSE06 has D3(BJ), and the others have no dispersion. A charge's periodic images are removed by this study's own solution of Komsa and Pasquarello's model for layered dielectrics. A band edge is the bulk's in the same functional, lined up by the potential in its layer. In the model that corrects for periodic images, the sheet has its bulk crystal's permittivities over one layer's spacing, and a further 0.6 Å of vacuum, with smoothed edges, parts it from the insulator on each side. That width was fitted to the far atoms' potentials in 58 charged states of such stacks with glasses, and in five with h-BN. Every functional's start, top and end were solved with a search for lower electronic states. This is one step at one site of one model, and another mechanism can be lower. The energies have no vibrations, tunnelling or temperature.", "known_errors": "Against 10 measured activation energies of H₂'s reaction with dangling bonds and of the H's loss, with zero-point terms, HSE06 was 0.35 eV off on average (16% of their size). That missed our marks, but beat predicting no change between like cases. The others' mean misses were: HISS 0.36 eV (17%), r²SCAN 0.39 eV (18%). At the Si and Ge of a channel, its barriers counted from H₂ in the gas were on average 0.33 eV too low (21%), and its energies to free an H atom 0.48 eV too high (18%). Some of the measured barriers count from H₂ dissolved in the oxide, which could move that first error by 0.1 eV (6%) either way. Those are all in Si, SiGe, SiC or SiO₂, and no other material's, passivant's or step's energy was checked. In 162 cases drawn at random, a wider search from another seed found a top over 0.1 eV lower in r²SCAN for 11, by up to 1.05 eV (65% of its barrier). In 124 cases, VASP's r²SCAN barrier on the same structures differed by 0.01 eV on average (0.9%).", "notes": ["In HSE06 and r²SCAN the end's H₂ is stretched, so it is bound to the site and not free."], "conventions": "The reaction energy is the end's less the start's. Each is this route's own local minimum, with the reactants or the products side by side, and their lowest form can lie well under it. Atoms keep their numbers in the clean stack, but for added ones and the site's own H, which follow those, and z runs across the layers. Each near atom is given in one periodic image, so a bond may cross the cell's edge. An IAO charge is an atom's charge in our DFT code's intrinsic atomic orbitals. This thin cell's gap is wider than the bulk's, so it can hold a carrier on atoms that it would leave in a thick layer.", "bonds_in_HSE06": {"broken": ["Mo9–H184", "S13–H185", "Mo20–H184"], "formed": ["H184–H185"]}, "barrier_eV": {"HSE06": 0.26, "HISS": 0.32, "r²SCAN": 0.27}, "reverse_barrier_eV": {"HSE06": 0.07, "HISS": 0.1, "r²SCAN": 0.08}, "reaction_energy_eV": {"HSE06": 0.19, "HISS": 0.22, "r²SCAN": 0.19}, "agreement_of_the_functionals": {"spread_of_the_barrier": "0.06 eV, or 23% of HSE06's barrier", "all_give_the_reaction_energy_one_sign": true}, "paths": {"HSE06": {"distance_along_it_angstrom": [0.0, 0.29, 0.63, 0.93, 1.29, 1.61, 1.8], "uncorrected_energy_eV": [0.0, 0.0, 0.1, 0.21, 0.28, 0.21, 0.2], "lengths_angstrom": {"Mo9–H184": [2.07, 2.07, 2.1, 2.14, 2.26, 2.44, 2.48], "S13–H185": [1.44, 1.45, 1.65, 1.92, 2.09, 2.25, 2.29], "Mo20–H184": [2.12, 2.12, 2.13, 2.17, 2.33, 2.47, 2.51], "S24–H185": [2.23, 2.2, 2.03, 1.99, 2.15, 2.27, 2.31], "H184–H185": [2.22, 2.22, 2.0, 1.72, 1.28, 0.94, 0.9]}}, "r²SCAN": {"distance_along_it_angstrom": [0.0, 0.31, 0.66, 1.0, 1.25, 1.42, 1.68], "uncorrected_energy_eV": [0.0, 0.06, 0.21, 0.28, 0.22, 0.19, 0.19], "lengths_angstrom": {"Mo9–H184": [2.06, 2.09, 2.13, 2.24, 2.37, 2.45, 2.46], "S13–H185": [1.44, 1.56, 1.89, 2.12, 2.24, 2.32, 2.33], "Mo20–H184": [2.1, 2.12, 2.15, 2.27, 2.39, 2.47, 2.47], "S24–H185": [2.23, 2.1, 2.01, 2.14, 2.25, 2.32, 2.32], "H184–H185": [2.24, 2.03, 1.74, 1.31, 1.01, 0.9, 0.9]}}}, "hydrogen's_vibrations_in_r²SCAN": {"moving_atoms_with_all_others_held": ["H184", "H185"], "harmonic_modes_per_cm": {"start": [506, 726, 840, 898, 1082, 1787], "top": ["687i", 375, 559, 654, 1374, 1803], "end": [434, 550, 614, 920, 1539, 2319]}, "zero_point_energy_to_add_eV": {"barrier": {"H": -0.067, "D": -0.047}, "reverse_barrier": {"H": -0.1, "D": -0.071}, "reaction_energy": {"H": 0.033, "D": 0.023}}}, "rates": {"about": "Estimates as (kT/h) exp(−barrier/kT), with any zero-point term above, and with no entropy or tunnelling. They are for atoms that already lie as at that end, so the supply of a reactant isn't in them. A barrier under 0.15 eV has none, nor has a path with no top between its ends, or an end that is held or that lies over a dip. The isotope ratio is from the harmonic partition functions of the modes above. An error of 0.1 eV is a factor of 18 at 125 °C, and of 6 at 400 °C.", "forward at 125 °C": {"log10_per_second": {"HSE06": 10.5, "HISS": 9.7, "r²SCAN": 10.3}, "spread_in_decades": 0.8, "rate_over_that_with_D_for_every_moving_H": 1.7}, "forward at 400 °C": {"log10_per_second": {"HSE06": 11.7, "HISS": 11.3, "r²SCAN": 11.6}, "spread_in_decades": 0.4, "rate_over_that_with_D_for_every_moving_H": 1.5}}, "electrons_in_HSE06": {"gap of monolayer MoS₂, eV": 2.12, "start": {"iao_charges": {"H184": -0.23, "H185": 0.11, "Mo23": 0.42, "Mo9": 0.46, "Mo20": 0.47, "S24": -0.19}, "localised orbitals over the valence edge of monolayer MoS₂": [{"eV": -0.12, "spin": "both", "filling": 0.0, "largest_shares": {"Mo23": 0.22, "Mo20": 0.19, "H184": 0.08, "Mo9": 0.07}}]}, "top": {"iao_charges": {"H184": -0.12, "H185": 0.1, "Mo23": 0.34, "Mo9": 0.47, "Mo20": 0.46, "S24": -0.15}, "localised orbitals over the valence edge of monolayer MoS₂": [{"eV": -0.46, "spin": "both", "filling": 0.0, "largest_shares": {"Mo20": 0.15, "Mo9": 0.14, "Mo23": 0.08, "H184": 0.07}}]}, "end": {"iao_charges": {"H184": -0.05, "H185": 0.12, "Mo23": 0.34, "Mo9": 0.45, "Mo20": 0.45, "S24": -0.17}, "localised orbitals over the valence edge of monolayer MoS₂": [{"eV": -0.52, "spin": "both", "filling": 0.0, "largest_shares": {"Mo20": 0.17, "Mo9": 0.16, "H184": 0.07, "Mo23": 0.04}}]}}, "ends_in_HSE06": {"start": [{"atom": "H184", "bonds_angstrom": {"Mo23": 1.951, "Mo9": 2.069, "Mo20": 2.116}, "bond_angles_degrees": [97.1, 99.5, 100.1]}, {"atom": "H185", "bonds_angstrom": {"S13": 1.443, "Mo23": 1.942}, "bond_angles_degrees": [98.8]}, {"atom": "Mo23", "bonds_angstrom": {"H185": 1.942, "H184": 1.951, "S11": 2.371, "S14": 2.378, "S25": 2.385, "S24": 2.417}}, {"atom": "Mo9", "bonds_angstrom": {"H184": 2.069, "S4": 2.367, "S5": 2.375, "S2": 2.38, "S3": 2.381, "S11": 2.383}}, {"atom": "Mo20", "bonds_angstrom": {"H184": 2.116, "S7": 2.366, "S22": 2.369, "S21": 2.378, "S8": 2.379, "S11": 2.386}}, {"atom": "S24", "bonds_angstrom": {"Mo35": 2.369, "Mo38": 2.401, "Mo23": 2.417}, "bond_angles_degrees": [82.3, 83.5, 83.9]}], "end": [{"atom": "H184", "bonds_angstrom": {"H185": 0.904}}, {"atom": "H185", "bonds_angstrom": {"H184": 0.904, "Mo23": 1.808}, "bond_angles_degrees": [80.2]}, {"atom": "Mo23", "bonds_angstrom": {"H185": 1.808, "S11": 2.394, "S25": 2.41, "S14": 2.414, "S24": 2.424, "S13": 2.425}}, {"atom": "Mo9", "bonds_angstrom": {"S4": 2.359, "S2": 2.362, "S5": 2.363, "S11": 2.367, "S3": 2.372}}, {"atom": "Mo20", "bonds_angstrom": {"S7": 2.348, "S22": 2.361, "S11": 2.373, "S8": 2.374, "S21": 2.376}}, {"atom": "S24", "bonds_angstrom": {"Mo35": 2.379, "Mo38": 2.381, "Mo23": 2.424}, "bond_angles_degrees": [82.0, 83.7, 84.2]}]}, "near_atoms_in_HSE06_angstrom": {"start": {"H185": [-0.48, 0.63, 0.18], "H184": [0.0, -1.35, -0.73], "Mo23": [0.01, 0.35, -1.68], "S13": [-1.7, 1.37, -0.03], "S24": [1.62, 1.29, -0.14], "Mo9": [-1.54, -2.31, -1.72], "Mo20": [1.59, -2.32, -1.72], "S4": [-3.11, -1.43, -0.17], "S21": [3.15, -1.43, -0.16], "S11": [0.03, -1.41, -3.27], "Mo12": [-3.13, 0.38, -1.68], "Mo35": [3.16, 0.38, -1.69], "S14": [-1.54, 1.33, -3.19], "S25": [1.57, 1.32, -3.21], "Mo26": [-1.55, 3.17, -1.65], "Mo38": [1.61, 3.15, -1.66], "S27": [0.04, 4.12, -0.13], "S2": [-1.54, -4.11, -0.17], "S7": [1.58, -4.11, -0.17], "S5": [-3.15, -1.45, -3.25], "S22": [3.18, -1.46, -3.24], "S36": [4.77, 1.3, -0.16], "S39": [3.21, 4.07, -0.14], "Mo6": [0.03, -5.04, -1.69], "S3": [-1.58, -4.14, -3.24], "Mo41": [-4.73, -2.35, -1.68], "S8": [1.63, -4.15, -3.24], "Mo32": [4.77, -2.35, -1.67], "Mo1": [-3.15, -5.08, -1.68], "Mo17": [3.19, -5.08, -1.67]}, "top, those over 0.1 Å from the start": {"H185": [0.0, 0.0, 0.0], "H184": [0.0, -1.14, -0.59], "S13": [-1.6, 1.35, -0.15]}, "end, those over 0.1 Å from the start": {"H185": [0.02, -0.24, 0.1], "H184": [0.02, -1.02, -0.35], "S13": [-1.6, 1.37, -0.12]}}, "run_times": ["r²SCAN relaxation in our DFT code (183 atoms): 63 s on 16 vCPUs (AMD EPYC).", "r²SCAN single point with a search for lower states in our DFT code, 5 runs (183 to 184 atoms): 199 to 371 s each on 16 vCPUs (AMD EPYC).", "sketches of the reaction's routes from a model of springs: 6 s on 2 vCPUs (AMD EPYC).", "searches for saddles and their ends with a learned potential, and not DFT (184 atoms): 51 s on one shared H100.", "r²SCAN single point in our DFT code, 2 runs (184 atoms): 38 to 41 s each on 16 vCPUs (AMD EPYC).", "r²SCAN relaxation of a reaction's end in our DFT code, 4 runs (184 atoms): 114 to 158 s each on 16 vCPUs (AMD EPYC).", "r²SCAN elastic band in our DFT code (184 atoms): 617 s on 16 vCPUs (AMD EPYC).", "HSE06 relaxation in our DFT code (183 atoms): 453 s on 16 vCPUs (AMD EPYC).", "HSE06 single point with a search for lower states in our DFT code (183 atoms): 909 s on 16 vCPUs (AMD EPYC).", "HSE06 relaxation of a reaction's end in our DFT code (184 atoms): 20 s on one H100.", "HSE06 relaxation of a reaction's end in our DFT code (184 atoms): 18 s on one H200.", "HSE06 elastic band in our DFT code (184 atoms): 71 s on one H200.", "HSE06 single point with a search for lower states in our DFT code, 3 runs (184 atoms): 35 to 47 s each on one H200.", "HSE06 single point with a search for lower states in our DFT code (184 atoms): 43 s on one H100.", "HISS single point with a search for lower states in our DFT code, 3 runs (184 atoms): 70 to 97 s each on one H100.", "HISS single point with a search for lower states in our DFT code (183 atoms): 1,029 s on 16 vCPUs (AMD EPYC).", "HISS single point with a search for lower states in our DFT code (184 atoms): 75 s on one H200.", "r²SCAN displacements of hydrogen in our DFT code, 3 runs (184 atoms): 281 to 297 s each on 16 vCPUs (AMD EPYC)."]}